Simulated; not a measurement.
{"subject": "SiGe with In on 3.12% of the Si sites (7.3×10²⁰ cm⁻³)", "series": ["Dopants on 3.12% of the Si sites of SiGe (7.3×10²⁰ cm⁻³)", "In on Si in SiGe"], "host": {"name": "SiGe", "space_group": "F-43m", "conventional_vectors_ang": {"a": [5.547, 0.0, 0.0], "b": [0.0, 5.547, 0.0], "c": [0.0, 0.0, 5.547]}, "about": "Its lattice was relaxed beforehand in our DFT code, with r²SCAN. It's an ordered model of an alloy whose real crystals are usually disordered.", "conduction_edge_at": "0.83 of the way from Γ to X", "valence_edge_at": "Γ"}, "cell": {"about": "One neutral dopant in a periodic cell with the undoped lattice, so the dopants form an ordered array, all of them substitutional, with no pairs, clusters or compensating defects. It doesn't show whether so much can be dissolved, or how much of it would be active in a real sample. In particular, one neutral dopant can't form a negative DX centre by taking another's electron.", "formula": "Ge32Si31In", "nearest_dopants_apart_ang": 11.1, "vectors_ang": [[11.094, 0.0, 0.0], [0.0, 11.094, 0.0], [0.0, 0.0, 11.094]]}, "structure": {"method": "r²SCAN in VASP 6.6.1 (our patched build), on a k-mesh of 3×3×3, through Γ, with our own optimiser. PBEsol first relaxed 6 starts with no symmetry in a cell of 64 atoms: the dopant on its site, with its neighbours moved out or in, with a bond broken in either of two ways, and shaken. r²SCAN then relaxed the lowest few there, each with the symmetry that it nearly had, and the best once more with no symmetry and a bond stretched. A form with less symmetry is taken only if it's lower by about 0.03 eV. In r²SCAN, a dopant whose valence differs from the replaced atom's began with a moment, and unless one is given lost it, or was lower without it. A hybrid's own relaxation, which wasn't run, might trap a carrier that this leaves free.", "site": "Si site, beside 4 Ge", "point_group": "-43m", "keeps_the_site's_symmetry": true, "dopant's_move_ang": 0.0, "bonds_ang": ["Ge 2.549", "Ge 2.549", "Ge 2.549", "Ge 2.549"], "the_replaced_atom's_bonds_ang": ["Ge 2.402", "Ge 2.402", "Ge 2.402", "Ge 2.402"], "atoms_near_the_dopant_ang": ["In 0.000 0.000 0.000", "Ge -1.471 -1.471 -1.471", "Ge -1.471 1.471 1.471", "Ge 1.471 -1.471 1.471", "Ge 1.471 1.471 -1.471", "Si -0.014 2.795 2.795", "Si 0.014 2.795 -2.795", "Si 0.014 -2.795 2.795", "Si -0.014 -2.795 -2.795", "Si 2.795 -0.014 2.795", "Si 2.795 0.014 -2.795", "Si 2.795 2.795 -0.014", "Si 2.795 -2.795 0.014", "Si -2.795 0.014 2.795", "Si -2.795 -0.014 -2.795", "Si -2.795 2.795 0.014", "Si -2.795 -2.795 -0.014"]}, "lattice_strain": {"method": "r²SCAN in VASP 6.6.1 (our patched build): the doped cell's stress, less the undoped cell's and corrected for the plane waves' cutoff and the forces left on its atoms, over the host's stiffness. This is the strain that would free the cell, to first order, averaged over the dopant's orientations. It includes the free carriers' own effect. The bands below are at the undoped lattice, and the gap's further change is the undoped host's under this strain, in r²SCAN.", "known_error": "Against measured lattices, for 17 dopants in Si, Ge, diamond, GaAs, GaSb and two oxides, the median error in the strain over the dopants' density was 0.25 Å³, or 9%, with every sign right, which passed our check. In those oxides, Nb's in SrTiO₃ was 1% too large, and Sn's in In₂O₃ 37% too small. It has no layered host.", "mean_linear_strain_percent": 0.295, "linear_strain_over_the_dopants'_density_ang3": 4.03, "gap's_further_change_eV": 0.014}, "bands": {"method": "Each method is a self-consistent run in VASP 6.6.1 (our patched build) on the structure above, with a Gaussian smearing of 0.08 eV and no spin–orbit coupling. Our own script unfolds its orbitals by projecting them on the host's Bloch states. A doped cell's band edge is where most of the weight of the host's edge state has gone, so the dopant's own states may lie in the gap beyond it. Where the dopant splits degenerate states, an edge or valley is the mean of those that fold onto one k-point of the cell. Changes are from the same cell with no dopant, and an edge's own shift is against the mean potential at the cores of the host's atoms beyond the dopant's neighbours. A share on an atom is that of the weight within all the atoms' spheres. Carriers count as free where over half of their orbital (or 35%, if that gives a whole number of them) lies on the host's few states nearest the edge, or nearly all on its nearest dozen, and the edge itself holds some. Two filled orbitals that share one such state evenly count as one. The plane waves reach 330 eV, with the PAW files Ge_GW, In_d_GW and Si_GW. The undoped host's Fermi surface for that many carriers comes from fine k-meshes of its primitive cell, in the same method, at 0 K, and gives the rigid bands' values. The unfolded band's shift and slope at 4 pairs of k-points then give the values with the dopant, and those with the same carriers in a uniform background in its place. Those points lie away from the array's Bragg planes, on HSE06's surface for the nearest of 0.5, 1, 2 or 3 carriers in the cell. An ordered array also slows an orbital just by mixing in the host's states that it folds nearby, as a random alloy wouldn't. So the slope is divided by that which the same mixture of up to 14 of the nearest would have in the rigid bands. The Fermi level and the edges keep the array's repulsion between those states, except among nearly level ones, whose mean is taken. The optical mass is ne²/ε₀ωp², with ωp unscreened, so a measured plasma edge lies lower by about √ε∞. It has no enhancement by phonons. None of these functionals has the carriers' dynamical screening, which narrows a real doped crystal's gap, and only the hybrid has part of their exchange. The array folds host states near the valence edge onto each other, and the dopant's self-consistent potential mixes them. The scattering potential is the root-mean-square matrix element between those that first become nearly level, about 0.34 eV from the edge and 0.57 Å⁻¹ apart, times the cell's volume. Where a second band is nearly level at the same wavevector, the mean includes the element with it too, which may be zero by symmetry. In the Born approximation the rate of scattering between them goes as its square. It isn't a mobility, and says nothing of scattering between other states. It's left out where the dopant mixes them strongly with further levels.", "known_error": "The masses missed our check against measured plasma energies: for 10 pairs of host and dopant, HSE06's median error was 32%, and the meta-GGAs' 19 to 34%. In HSE06, Mo in In₂O₃ got no mass, and counts as a miss. P in Ge was within 1%, Sn in In₂O₃ about 10% too light, C in GaAs 45% too heavy, and Nb in SrTiO₃ 65% too light. Two labs' masses for Al in ZnO themselves differ by a factor of 1.8. The rise of the absorption edge, or of the Fermi level over the valence edge, missed our check: for 10 donors in oxides and GaN, HSE06's was always above the measured one, by a median of 0.24 eV, or 82%, and the meta-GGAs' by 0.23 to 0.29 eV. It had the right order in 39 of the 41 pairs of one lab's samples that differ by over 0.05 eV. The gap's narrowing by carriers missed our check: for Si in β-Ga₂O₃ and Zn in GaAs, HSE06 gave only about 12% of that inferred from measurements, and the meta-GGAs about 5%. In our tests on F in ZnO and Al in Si, a cutoff of 620 eV with finer grids moved the meta-GGAs' change of gap, Fermi level and mass by at most 1%. For Al in 54 atoms of Si, a finer k-mesh moved HSE06's by 3%, 1% and under 1%. The array's shape matters. For 147 dopants in two shapes of cell, scaled to one concentration, r²SCAN's change of gap differed by a median of 0.012 eV (28% of it), and for one in ten by over 0.04 eV, or more than its own size. Between two shapes of cell, for 120 donors and acceptors in r²SCAN, the dopant's effect on the Fermi level differed by a median of 0.006 eV (2% of its depth), and for one in ten by over 0.04 eV (9%). Its effect on the mass differed by under 4% of the mass for nine in ten.", "HSE06, a screened hybrid": {"k_mesh": "2×2×2, shifted off Γ", "spin": "It was run without spin.", "outcome": "Each dopant gives 1 free hole to the host's valence band, or 7.3×10²⁰ cm⁻³.", "undoped_gap_eV": 1.091, "gap_change_eV": -0.141, "conduction_edge": {"shift_eV": 0.047, "weight_kept_percent": 98, "on_the_dopant_percent": 1.1}, "valence_edge": {"shift_eV": 0.189, "weight_kept_percent": 89, "on_the_dopant_percent": 5.4, "split_between": [{"shift_eV": -0.794, "weight_percent": 10}, {"shift_eV": 0.189, "weight_percent": 89}]}, "next_valleys": [{"band": "conduction", "at": "L", "from_the_edge_when_undoped_eV": 0.427, "change_eV": 0.022}], "free_holes": {"with_the_dopant": {"fermi_level_below_the_valence_edge_eV": 0.27, "fermi_level_below_the_conduction_edge_eV": 1.22, "optical_mass_in_electron_masses": 0.323, "unscreened_plasma_energy_eV": 1.77}, "undoped_in_a_uniform_background": {"gap_change_eV": -0.006, "fermi_level_below_the_valence_edge_eV": 0.295, "optical_mass_in_electron_masses": 0.316, "unscreened_plasma_energy_eV": 1.79}, "undoped_with_rigid_bands": {"fermi_level_below_the_valence_edge_eV": 0.291, "optical_mass_in_electron_masses": 0.318, "unscreened_plasma_energy_eV": 1.78, "states_at_the_fermi_level_per_eV_cm3": 4e+21}}, "band_at_the_fermi_surface": {"slope_over_the_undoped_band's": 0.98, "at_each_pair_of_k_points": [0.99, 1.0, 0.98, 0.98], "with_only_the_seven_nearest_put_down_to_the_array": 0.93, "with_the_array's_own_slowing": 0.88, "weight_kept_percent": 78, "on_the_dopant_percent": 6.9, "mostly_in_its_shell": "p", "on_the_replaced_atom_when_undoped_percent": 1.3}, "scattering_potential_for_holes_eV_ang3": 120.0}, "r²SCAN, a meta-GGA": {"k_mesh": "6×6×6, shifted off Γ", "spin": "It was run without spin.", "outcome": "Each dopant gives 1 free hole to the host's valence band, or 7.3×10²⁰ cm⁻³.", "undoped_gap_eV": 0.774, "gap_change_eV": -0.113, "conduction_edge": {"shift_eV": 0.051, "weight_kept_percent": 98, "on_the_dopant_percent": 1.1}, "valence_edge": {"shift_eV": 0.164, "weight_kept_percent": 89, "on_the_dopant_percent": 5.4, "split_between": [{"shift_eV": -0.782, "weight_percent": 10}, {"shift_eV": 0.164, "weight_percent": 89}]}, "next_valleys": [{"band": "conduction", "at": "L", "from_the_edge_when_undoped_eV": 0.421, "change_eV": 0.02}], "free_holes": {"with_the_dopant": {"fermi_level_below_the_valence_edge_eV": 0.272, "fermi_level_below_the_conduction_edge_eV": 0.932, "optical_mass_in_electron_masses": 0.321, "unscreened_plasma_energy_eV": 1.77}, "undoped_in_a_uniform_background": {"gap_change_eV": 0.016, "fermi_level_below_the_valence_edge_eV": 0.295, "optical_mass_in_electron_masses": 0.313, "unscreened_plasma_energy_eV": 1.8}, "undoped_with_rigid_bands": {"fermi_level_below_the_valence_edge_eV": 0.296, "optical_mass_in_electron_masses": 0.312, "unscreened_plasma_energy_eV": 1.8, "states_at_the_fermi_level_per_eV_cm3": 4e+21}, "rigid_bands'_change_with_spin_orbit_coupling": {"fermi_level's_depth_eV": 0.055, "optical_mass_percent": 9}}, "band_at_the_fermi_surface": {"slope_over_the_undoped_band's": 0.97, "at_each_pair_of_k_points": [0.98, 0.99, 0.97, 0.97], "with_only_the_seven_nearest_put_down_to_the_array": 0.93, "with_the_array's_own_slowing": 0.87, "weight_kept_percent": 78, "on_the_dopant_percent": 7.0, "mostly_in_its_shell": "p", "on_the_replaced_atom_when_undoped_percent": 1.3}, "scattering_potential_for_holes_eV_ang3": 110.0}, "TASK, a meta-GGA made for band gaps": {"k_mesh": "6×6×6, shifted off Γ", "spin": "It was run without spin.", "outcome": "Each dopant gives 1 free hole to the host's valence band, or 7.3×10²⁰ cm⁻³.", "undoped_gap_eV": 1.105, "gap_change_eV": -0.124, "conduction_edge": {"shift_eV": 0.053, "weight_kept_percent": 97, "on_the_dopant_percent": 0.8}, "valence_edge": {"shift_eV": 0.177, "weight_kept_percent": 89, "on_the_dopant_percent": 5.1, "split_between": [{"shift_eV": -0.878, "weight_percent": 9}, {"shift_eV": 0.177, "weight_percent": 89}]}, "next_valleys": [{"band": "conduction", "at": "L", "from_the_edge_when_undoped_eV": 0.541, "change_eV": 0.019}], "free_holes": {"with_the_dopant": {"fermi_level_below_the_valence_edge_eV": 0.3, "fermi_level_below_the_conduction_edge_eV": 1.282, "optical_mass_in_electron_masses": 0.298, "unscreened_plasma_energy_eV": 1.84}, "undoped_in_a_uniform_background": {"gap_change_eV": 0.018, "fermi_level_below_the_valence_edge_eV": 0.329, "optical_mass_in_electron_masses": 0.289, "unscreened_plasma_energy_eV": 1.87}, "undoped_with_rigid_bands": {"fermi_level_below_the_valence_edge_eV": 0.329, "optical_mass_in_electron_masses": 0.289, "unscreened_plasma_energy_eV": 1.87, "states_at_the_fermi_level_per_eV_cm3": 3.6e+21}}, "band_at_the_fermi_surface": {"slope_over_the_undoped_band's": 0.97, "at_each_pair_of_k_points": [0.97, 0.98, 0.96, 0.96], "with_only_the_seven_nearest_put_down_to_the_array": 0.92, "with_the_array's_own_slowing": 0.88, "weight_kept_percent": 79, "on_the_dopant_percent": 6.8, "mostly_in_its_shell": "p", "on_the_replaced_atom_when_undoped_percent": 1.2}, "scattering_potential_for_holes_eV_ang3": 120.0}, "LAK, a meta-GGA made for gaps and bonding": {"k_mesh": "6×6×6, shifted off Γ", "spin": "It was run without spin.", "outcome": "Each dopant gives 1 free hole to the host's valence band, or 7.3×10²⁰ cm⁻³.", "undoped_gap_eV": 1.112, "gap_change_eV": -0.14, "conduction_edge": {"shift_eV": 0.051, "weight_kept_percent": 98, "on_the_dopant_percent": 0.9}, "valence_edge": {"shift_eV": 0.19, "weight_kept_percent": 86, "on_the_dopant_percent": 6.4, "split_between": [{"shift_eV": -0.728, "weight_percent": 12}, {"shift_eV": 0.19, "weight_percent": 86}]}, "next_valleys": [{"band": "conduction", "at": "L", "from_the_edge_when_undoped_eV": 0.451, "change_eV": 0.02}], "free_holes": {"with_the_dopant": {"fermi_level_below_the_valence_edge_eV": 0.257, "fermi_level_below_the_conduction_edge_eV": 1.229, "optical_mass_in_electron_masses": 0.342, "unscreened_plasma_energy_eV": 1.72}, "undoped_in_a_uniform_background": {"gap_change_eV": 0.015, "fermi_level_below_the_valence_edge_eV": 0.289, "optical_mass_in_electron_masses": 0.33, "unscreened_plasma_energy_eV": 1.75}, "undoped_with_rigid_bands": {"fermi_level_below_the_valence_edge_eV": 0.289, "optical_mass_in_electron_masses": 0.329, "unscreened_plasma_energy_eV": 1.75, "states_at_the_fermi_level_per_eV_cm3": 4.1e+21}}, "band_at_the_fermi_surface": {"slope_over_the_undoped_band's": 0.96, "at_each_pair_of_k_points": [0.97, 0.98, 0.95, 0.95], "with_only_the_seven_nearest_put_down_to_the_array": 0.9, "with_the_array's_own_slowing": 0.84, "weight_kept_percent": 74, "on_the_dopant_percent": 8.4, "mostly_in_its_shell": "p", "on_the_replaced_atom_when_undoped_percent": 1.3}, "scattering_potential_for_holes_eV_ang3": 130.0}, "agreement": "The methods agree on the number of free carriers. At the undoped lattice the gap narrows in HSE06, r²SCAN, TASK and LAK. Against the rigid bands', the optical mass changes by no more than 8% in HSE06, r²SCAN, TASK and LAK."}, "run_times": ["PBEsol relaxation of a doped cell in VASP, 6 runs (64 atoms): 171 to 330 s each on 8 vCPUs (AMD EPYC, Intel Xeon).", "r²SCAN relaxation of a doped cell in VASP (64 atoms): 422 s on 16 vCPUs (AMD EPYC).", "r²SCAN relaxation of a doped cell in VASP (64 atoms): 1,102 s on 32 vCPUs (AMD EPYC).", "r²SCAN bands of the doped cell in VASP (64 atoms): 585 s on 16 vCPUs (AMD EPYC).", "r²SCAN stress of the doped cell in VASP (64 atoms): 409 s on 16 vCPUs (AMD EPYC).", "r²SCAN stress of the undoped cell in VASP (64 atoms): 574 s on 16 vCPUs (AMD EPYC).", "r²SCAN bands of the undoped cell in VASP (64 atoms): 598 s on 16 vCPUs (AMD EPYC).", "r²SCAN bands of the undoped cell with carriers in a uniform background in VASP (64 atoms): 486 s on 16 vCPUs (AMD EPYC).", "TASK bands of the doped cell in VASP (64 atoms): 544 s on 16 vCPUs (AMD EPYC).", "TASK bands of the undoped cell in VASP (64 atoms): 476 s on 16 vCPUs (AMD EPYC).", "TASK bands of the undoped cell with carriers in a uniform background in VASP (64 atoms): 584 s on 16 vCPUs (AMD EPYC).", "LAK bands of the doped cell in VASP (64 atoms): 514 s on 16 vCPUs (AMD EPYC).", "LAK bands of the undoped cell in VASP (64 atoms): 496 s on 16 vCPUs (AMD EPYC).", "LAK bands of the undoped cell with carriers in a uniform background in VASP (64 atoms): 625 s on 16 vCPUs (AMD EPYC).", "HSE06 bands of the doped cell in VASP (64 atoms): 1,370 s on 32 vCPUs (AMD EPYC).", "HSE06 bands of the undoped cell in VASP (64 atoms): 1,135 s on 32 vCPUs (AMD EPYC).", "HSE06 bands of the undoped cell with carriers in a uniform background in VASP (64 atoms): 1,037 s on 32 vCPUs (AMD EPYC)."]}